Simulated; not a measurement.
{"formula": "BiAlTeO6", "space_group": "P312", "property": "Raman spectrum", "method": {"name": "harmonic modes at Γ, from force constants, Born charges and Raman tensors by perturbation theory in r²SCAN, with Placzek's formula for a powder's areas at 532 nm and 300 K, off resonance", "program": "The DFT code, with our own scripts for the modes, their symmetries and their areas", "known_error": "In our tests on 40 insulators, half of 110 measured Raman lines were met within 1.4%, and nine in ten within 7%; the line of largest area was the one that is measured strongest in 8 of 10 crystals (whose spectra we took from memory), and no efficiency was set against a measured one."}, "notes": ["Strongest means of largest area. Widths aren't calculated, and a narrow line may stand taller.", "Only a few kinds of bond are examined in naming a mode's motion, so it may also stretch others.", "The vibrations are calculated without spin–orbit coupling, which can shift them with such heavy atoms.", "Stability away from Γ wasn't calculated.", "The remaining notes are on the crystal's structure and ground state.", "With spin–orbit coupling a gap in r²SCAN is usually too narrow, so it needn't be nearer the real one than the gap without."], "structure": {"cell": {"a": 5.078, "c": 5.019}, "sites": [["Bi", "1a", 0, 0, 0], ["Al", "1d", "1/3", "2/3", 0.5], ["Te", "1f", "2/3", "1/3", 0.5], ["O", "6l", 0.0024, 0.3749, 0.2893]], "relaxed_in": "r²SCAN", "starting_structure": "a calculated one from the Open Quantum Materials Database"}, "values": {"lines_allowed_by_symmetry": 11, "strongest_line_cm-1": 720, "strongest_line_percent_of_area": 50, "strongest_line_efficiency_1e-9_per_cm_per_sr": 330, "total_efficiency_1e-9_per_cm_per_sr": 650, "lines": [{"frequency_cm-1": 106, "symmetry": "E", "area_percent_of_strongest": 3, "kinetic_energy_and_motion": "Bi 54%, Te 22%, O 20%"}, {"frequency_cm-1": 252, "symmetry": "E", "area_percent_of_strongest": 11, "kinetic_energy_and_motion": "O 98%"}, {"frequency_cm-1": 314, "symmetry": "E", "area_percent_of_strongest": 3, "kinetic_energy_and_motion": "O 93%"}, {"frequency_cm-1": 360, "symmetry": "A1", "area_percent_of_strongest": 4, "kinetic_energy_and_motion": "O 100%"}, {"frequency_cm-1": 393, "symmetry": "E", "area_percent_of_strongest": 17, "kinetic_energy_and_motion": "O 73%, Te 25%"}, {"frequency_cm-1": 454, "symmetry": "E", "area_percent_of_strongest": 14, "kinetic_energy_and_motion": "Al 66%, O 25%"}, {"frequency_cm-1": 533, "symmetry": "E", "area_percent_of_strongest": 3, "kinetic_energy_and_motion": "O 76%, Al 20%; stretches Al–O"}, {"frequency_cm-1": 564, "symmetry": "E", "area_percent_of_strongest": 4, "kinetic_energy_and_motion": "O 99%; stretches Te–O"}, {"frequency_cm-1": 621, "symmetry": "A1", "area_percent_of_strongest": 32, "kinetic_energy_and_motion": "O 100%; stretches Al–O"}, {"frequency_cm-1": 700, "symmetry": "E", "area_percent_of_strongest": 10, "kinetic_energy_and_motion": "O 95%; stretches Te–O"}, {"frequency_cm-1": 720, "symmetry": "A1", "area_percent_of_strongest": 100, "kinetic_energy_and_motion": "O 100%; stretches Te–O"}], "optical_modes_by_where_symmetry_allows_them": {"Raman": "3A1", "infrared": "5A2", "Raman and infrared": "8E"}, "mean_electronic_permittivity": 4.43}, "ground_state": {"method": "r²SCAN", "program": "dft", "energy_above_hull_meV_per_atom": 0, "magnetic_order": "none"}, "notes_on_the_results": {"notes": ["In the vibration at 720 cm⁻¹, with the largest move of an atom taken as 0.1 Å, the first-order changes of length include +0.10 Å for Te–O (1.93 Å long) and −0.08 Å for Bi–O (2.39 Å long).", "Polar modes are given at their transverse frequencies, with only the Raman area that is scattered within about 15 cm⁻¹ of those. Their longitudinal and oblique waves scatter at other frequencies, up to 756 cm⁻¹, and are left out of the lines, the total and the shares.", "The remaining notes are on the crystal's structure and ground state.", "Without spin–orbit coupling, a wide gap in r²SCAN of an oxide of Bi is typically within about 10% of the measured edge of absorption."]}, "run_times": {"this_property": ["r²SCAN DFPT Γ-point phonons, permittivity and Born charges with their ground state (9 atoms, 96 k-points, further k-points of its own for the field's response): 17 s on 16 vCPUs (AMD EPYC).", "r²SCAN DFPT Raman tensors and χ⁽²⁾ with their ground state (9 atoms, 3×3×3 k-mesh, 5×5×5 k-mesh for the density and further k-points of its own for the field's response): 33 s on 16 vCPUs (AMD EPYC).", "Together these used 13 vCPU-minutes."]}}